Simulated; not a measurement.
{"molecule": "Te(iPr)", "what": "The cross section and rate for the ionisation of isopropyltellurium by electrons, with its polarisability, in the gas", "formula": "C3H7Te", "ligands": {"iPr": "isopropyl"}, "about": "Each species is calculated as one molecule in vacuum, in its lowest form found. Molecules are chosen to fill series, and some have never been made.", "series": ["The ions of M(iPr), in the gas", "The ions of TeX, in the gas"], "method": {"structure": "The lowest form found of the neutral, a doublet, from starts that the learned potential OrbMol-v2 proposed. It was relaxed in ωB97X-D3(BJ), in PySCF.", "cross_section": "The binary-encounter-Bethe (BEB) model of Kim and Rudd (Phys. Rev. A 50, 3954), a formula with no fitted constant, on the binding and kinetic energies of Hartree–Fock orbitals from PySCF 2.15.1. Those are in def2-TZVP. The level with the largest share (94%) of the orbital that ωB97X-D3(BJ)'s ion lacks is moved to ωB97M-V's vertical ionisation energy, as is any that lies above that, and the others keep Hartree–Fock's energies, which are often too deep. The rates depend strongly on those levels, so they're rougher than the peak. It's the total over all the ions that a collision gives, but leaves out excitation followed by autoionisation. Orbitals of like energies are listed together. Atoms beyond Ne have that basis uncontracted, and SBKJC core potentials, after Huo and Kim (Chem. Phys. Lett. 319, 576). Ionisation from those cores is left out.", "on_G₀W₀'s_levels": "The same sum, on ωB97X-D3(BJ)'s orbitals in that basis, with their binding energies from PySCF's G₀W₀ (density-fitted, by analytic continuation), and with no level moved. Each estimates a band of the photoelectron spectrum, without spin–orbit coupling, though beyond about 20 eV a real band often breaks up into satellites. Levels that DFT puts deeper than 40 eV only keep DFT's energies, and are marked so. A level's make-up is Löwdin's, in the free atoms' orbitals. Each spin has levels of its own, which only roughly stand for the ion's multiplets.", "dipole_and_polarisability": "ωB97M-V without its VV10 term, in PySCF, with all electrons in x2c-TZVPPall and diffuse functions. The polarisability is the electronic part alone, from the dipole in small static fields."}, "checks_against_measurements": ["On 13 measured peak cross sections of main-group molecules (etchants, CO2 and halides of Si, Ga, Ge and Sn), BEB on Hartree–Fock's levels is off by a mean of 1.54 Å² (20.6%), and it misses the limits that were set beforehand (20% in values, 50% in their differences, and 85% of those with the right sign). Its mean signed error is -9.8%, and its largest is 3.71 Å². Its differences between related molecules are 38% off, and 10 of the 11 that are clearly not zero have the right sign. On those 13, BEB on G₀W₀'s levels is off by 22.7%, and misses the limits too. On 7 more (alcohols, oxides of nitrogen and C2H2), which are too few to judge, the two are off by 12.5% and 20.6%, or 16.1% and 19.5% with a rough value for SiMe4.", "The rates, and the cross sections away from the peak, aren't checked.", "On 240 measured photoelectron bands up to 20 eV, of 50 small closed-shell molecules with no metal (matched in order), G₀W₀ is off by a mean of 0.24 eV (1.6%) and at most 1.0 eV, which passes the limit of 3% that was set beforehand. On 58 measured first bands of closed shells, many with heavy atoms, G₀W₀ is off by a mean of 0.15 eV (1.3%) and at most 0.5 eV, which passes the limit of 3% that was set beforehand. Radicals' aren't checked.", "On 16 measured polarisabilities (of hydrides, halides, three metallocenes and OsO4), ωB97M-V is off by a mean of 0.31 Å³ (3.6%), which passes the limit of 6% that was set beforehand, as do its trends. It had no case like this one, so this counts as unchecked."], "doubts": ["Some of these results are doubtful; see the notes after them."], "vertical_ionisation_energy_eV": {"ωB97M-V": 8.13, "PBE0-D3(BJ)": 8.06, "r²SCAN-D4": 8.05, "B2GP-PLYP-D3(BJ)": 8.05, "CCSD(T)": 8.11}, "Hartree–Fock_orbitals_[binding_eV,kinetic_eV,electrons]": [[7.8, 11.9, 1, "moved to the ionisation energy"], [8.3, 12.2, 1], [9.8, 13.6, 1], [10.5, 23.3, 2], [13.6, 30.0, 2], [13.6, 33.4, 2], [14.9, 27.0, 2], [15.6, 28.0, 2], [16.0, 23.1, 2], [17.1, 25.5, 2], [19.3, 17.5, 1], [20.5, 23.7, 1], [22.3, 29.0, 1], [22.9, 21.6, 1], [25.7, 35.1, 2], [29.3, 33.8, 2], [305.8, 435.9, 6]], "BEB_cross_section_Å²": {"10 eV": 0.677, "12 eV": 1.76, "15 eV": 3.37, "20 eV": 6.33, "30 eV": 10.3, "50 eV": 13.1, "70 eV": 13.3, "100 eV": 12.5, "200 eV": 9.48, "500 eV": 5.37, "1000 eV": 3.21}, "its_peak": {"eV": 64, "Å²": 13.4}, "BEB_rate_coefficient_for_Maxwellian_electrons_m³_per_s": {"kT = 2 eV": {"value": 8.6e-16, "with_the_methods'_highest_and_lowest_ionisation_energies": [8.6e-16, 8.8e-16]}, "kT = 3 eV": {"value": 5.1e-15, "with_the_methods'_highest_and_lowest_ionisation_energies": [5.1e-15, 5.2e-15]}, "kT = 5 eV": {"value": 2.6e-14, "with_the_methods'_highest_and_lowest_ionisation_energies": [2.6e-14, 2.6e-14]}, "kT = 10 eV": {"value": 1.1e-13, "with_the_methods'_highest_and_lowest_ionisation_energies": [1.1e-13, 1.1e-13]}}, "on_G₀W₀'s_levels": {"G₀W₀_levels_[binding_eV,kinetic_eV,electrons,make-up]": [[7.8, 12.4, 1, "97% Te 5p"], [8.2, 12.7, 1, "97% Te 5p"], [9.2, 13.9, 1, "96% Te 5p"], [10.2, 24.4, 1, "41% C 2p, 40% Te 5p"], [10.4, 24.3, 1, "40% C 2p, 40% Te 5p"], [12.7, 30.5, 2, "58% C 2p, 39% H 1s"], [12.7, 33.9, 2, "72% C 2p, 25% H 1s"], [14.1, 27.6, 2, "60% C 2p, 38% H 1s"], [14.5, 28.7, 2, "70% C 2p, 25% H 1s"], [15.1, 23.6, 2, "53% C 2p, 27% H 1s"], [15.9, 25.9, 2, "66% C 2p, 25% H 1s"], [17.8, 22.6, 1, "39% Te 5s, 31% C 2p"], [18.5, 27.5, 1, "29% C 2p, 25% Te 5s"], [19.9, 24.4, 1, "32% Te 5s, 25% C 2p"], [20.2, 19.2, 1, "51% Te 5s, 21% C 2p"], [22.7, 36.0, 2, "48% C 2s, 33% H 1s"], [25.3, 34.1, 2, "62% C 2s, 22% H 1s"], [279.8, 435.5, 6, "99% C 1s", "DFT's"]], "BEB_cross_section_Å²": {"8 eV": 0.037, "10 eV": 0.863, "12 eV": 2.03, "15 eV": 3.93, "20 eV": 7.29, "30 eV": 11.7, "50 eV": 14.5, "70 eV": 14.7, "100 eV": 13.7, "200 eV": 10.3, "500 eV": 5.81, "1000 eV": 3.46}, "its_peak": {"eV": 62, "Å²": 14.8}, "BEB_rate_coefficient_for_Maxwellian_electrons_m³_per_s": {"kT = 2 eV": 1e-15, "kT = 3 eV": 6e-15, "kT = 5 eV": 3e-14, "kT = 10 eV": 1.3e-13}, "agreement": "Its first level, at 7.81 eV, is 2% below ωB97M-V's vertical ionisation energy without its spin–orbit shift. Its peak is 10% above that on Hartree–Fock's levels, and its rate at kT = 3 eV is 18% above theirs."}, "in_ωB97M-V": {"dipole_moment_D": 1.59, "mean_polarisability_Å³": 11.9}, "atoms_in_ωB97X-D3(BJ)_Å": "Te 0.000 0.000 0.000; C -0.917 2.866 -0.178; C -1.240 1.534 -0.846; C -1.029 1.582 -2.354; H -1.566 3.651 -0.581; H 0.121 3.152 -0.366; H -1.069 2.828 0.903; H -2.270 1.251 -0.625; H -1.681 2.344 -2.797; H 0.006 1.839 -2.592; H -1.261 0.626 -2.829", "notes_on_the_results": {"doubts": ["Te(iPr) keeps 1 imaginary mode, of up to 65i cm⁻¹, which pushing the atoms that way didn't remove."]}, "run_times": ["ωB97X-D3(BJ) relaxations of a neutral species, with its vibrations, and its single points in four functionals and with spin–orbit coupling, and its ions at that structure, its Hartree–Fock orbitals and its dipole in small fields, in PySCF (11 atoms): 1,113 s on 4 vCPUs (AMD EPYC).", "ωB97X-D3(BJ) single points of a neutral and its cation, with the neutral's Hartree–Fock orbitals and G0W0 levels, in PySCF (11 atoms): 101 s on 4 vCPUs (AMD EPYC)."]}